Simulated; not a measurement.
{"step": "cyclo[CCCH(O)CCHCH]* → CCHCHCCCHO*", "face": "Mo(111)", "about": "Part of a network of reactions for the thermal atomic layer deposition of Mo on itself. The slab was cut from the crystal at rev-vdW-DF2's lattice (a = 3.149 Å), and is 9.7 Å thick, with its lowest 50% of atoms held. In rev-vdW-DF2 its surface energy is 8% above that of the lowest face that was tried, (110). In rev-vdW-DF2's tests of this slab with Cl, CO and an adatom, a finer k-mesh than the energies' moved an energy of adsorption by up to 0.03 eV (1.5%), a wider cell (where the site was the same) by 0.010 eV (0.6%), and more held layers by 0.06 eV (3.7%), where the percentages are of those energies' mean size.", "method": "Plane-wave PAW DFT in our DFT code. rev-vdW-DF2 made the structures and vibrations, from starts that learned potentials proposed, and r²SCAN+rVV10, optB88-vdW and RPBE are single points on those structures. optB88-vdW is close kin to rev-vdW-DF2, so their agreement shows little, and RPBE has no dispersion, so it binds large fragments too weakly. A star marks what is adsorbed. Each fragment is alone in its cell on a clean face, where a film that grows is crowded and rough. Energies are electronic, with no zero-point energy unless they say so. The slab is Mo84, with its lowest 42 atoms held, in a cell of 1.20 nm² by 25 Å, with a dipole correction. Its k-mesh is 2×2 shifted for structures and 3×3 shifted for energies, which are extrapolated from a Gaussian smearing of 0.2 eV. Each energy had a search for lower electronic states. rev-vdW-DF2's also tested for a magnet, and the other methods have spin only where it found one. Wavenumbers are with the slab held still, so by the reduced mass the stretch of a bond to one of its atoms is too low, by up to about half where that atom is much the lighter. Reactants and products are each at their lowest found, and apart, from runs that aren't among those timed here. Atoms count as bonded within 1.22 times the sum of their covalent radii plus 0.1 Å, and hollows of different stacking aren't told apart.", "search": "The learned potential PET-MAD began 18 scans and 40 guesses with the bonds half made, and refined the lowest, which it also tried at 24 other places. Another learned potential climbed from 32 copies of the lowest tops. DFT tried 1 of the lowest paths, and a lower one may exist. Moves between sites and conformers are taken to be faster than the step. One calculator jumped between all these structures, which is the likely cause of any warning on its trajectory's energy.", "known_errors": ["Against 15 barriers of small molecules on Ru, Rh, Ir and NiAl, derived from measurements (three are those of functionals that match molecular beams, one of them RPBE), the mean absolute error was 0.41 eV (46% of the mean size) in rev-vdW-DF2, 0.50 (55%) in r²SCAN+rVV10, 0.35 (39%) in optB88-vdW and 0.16 (18%) in RPBE. On average rev-vdW-DF2 put the 7 from the gas 0.56 eV (77%) too low, the 5 splittings on the surface 0.29 eV (31%) too low and the 3 recombinations 0.28 eV (22%) too high. In rev-vdW-DF2, 29 differences between them of over 0.2 eV (0.87 on average) were 58% off, and 86% had the right sign. So rev-vdW-DF2 missed our pass mark (0.2 eV and 25%, with differences under 50% off and 85% right in sign). RPBE met it. Trends between faces are barely tested. No measured case had a halogen, a precursor or a large ligand, or was on Mo or a silicide.", "A random 162 steps were searched again on PET-MAD alone, about three times as hard and from another seed. In rev-vdW-DF2 its top was over 0.1 eV lower (about 14% of a typical barrier) in 24, and that much higher in 11. Only 10 of the lower ones were converged saddles that lead to the products, and those were at most 0.5 eV lower.", "As a test of the program alone, VASP made r²SCAN+rVV10 single points on the same structures for 1099 steps of smaller fragments without spin. Its barriers differed from our DFT code's by a mean 0.004 eV (0.6% of their mean size), and by at most 0.03."], "outcome": "The top is a saddle that was converged on DFT's forces, with a negative curvature along its mode. DFT relaxations from its two sides gave the structures before and after it. Those could stop at 0.05 eV/Å, so either may be a shelf and no true minimum.", "top_above_the_reactants_eV": {"rev-vdW-DF2": 0.19, "r²SCAN+rVV10": 0.2, "optB88-vdW": 0.29, "RPBE": 0.3, "range": "0.11 eV, 45% of their mean size (0.10 eV without RPBE)"}, "reaction_energy_eV": {"rev-vdW-DF2": -1.3, "r²SCAN+rVV10": -1.34, "optB88-vdW": -1.19, "RPBE": -1.21, "range": "0.15 eV, 12% of their mean size (0.15 eV without RPBE)", "signs": "agree"}, "rates": {"about": "By transition-state theory, at kT/h over the highest in free energy of the top and the two sides, with no tunnelling, diffusion or count of equivalent paths. Where two fragments meet, a constant is per site, and is to be multiplied by both coverages. The adsorbate's atoms vibrate harmonically on a rigid slab, with imaginary modes and those under 50 cm⁻¹ raised to that, which understates the entropy of what is loosely bound.", "°C": [200, 300, 400], "forward": {"rev-vdW-DF2_zero_point_change_to_the_top_eV": -0.06, "rev-vdW-DF2_prefactor_over_the_top_at_300_°C_per_s": "6.6e+12", "log10_rate_constant_per_s": {"rev-vdW-DF2": [11.4, 11.7, 11.9], "r²SCAN+rVV10": [11.2, 11.5, 11.8], "optB88-vdW": [10.2, 10.7, 11.1], "RPBE": [10.2, 10.7, 11.0], "range": [1.2, 1.0, 0.9], "range_without_RPBE": [1.2, 1.0, 0.8]}}, "backward": {"rev-vdW-DF2_zero_point_change_to_the_top_eV": 0.02, "rev-vdW-DF2_prefactor_over_the_top_at_300_°C_per_s": "5.1e+12", "log10_rate_constant_per_s": {"rev-vdW-DF2": [-3.3, -0.5, 1.5], "r²SCAN+rVV10": [-3.9, -1.0, 1.0], "optB88-vdW": [-3.3, -0.5, 1.5], "RPBE": [-3.6, -0.7, 1.3], "range": [0.6, 0.5, 0.5], "range_without_RPBE": [0.6, 0.5, 0.5]}}}, "in_rev-vdW-DF2": {"apart": {"cyclo[CCCH(O)CCHCH]*": "O to 2 Mo; C to 2 Mo (×2); C to 1 Mo (×2); C to 3 Mo", "CCHCHCCCHO*": "C to 4 Mo (×2); C to 1 Mo (×2); C to 2 Mo (×2); O to 2 Mo"}, "along_the_path": {"before": {"eV_against_the_top_on_the_structures_mesh": -0.19, "parting_C2–C10_Å": 1.56, "bonded": "O to 2 Mo; C to 1 Mo (×2); C to 3 Mo; C to 4 Mo; C to 2 Mo (×2)"}, "top": {"eV_against_the_top_on_the_structures_mesh": 0.0, "parting_C2–C10_Å": 1.94, "bonded": "O to 2 Mo; C to 1 Mo (×2); C to 3 Mo; C to 4 Mo; C to 2 Mo (×2)"}, "after": {"eV_against_the_top_on_the_structures_mesh": -0.37, "parting_C2–C10_Å": 2.66, "bonded": "O to 2 Mo; C to 2 Mo (×3); C to 4 Mo (×2); C to 1 Mo"}}, "at_the_top": {"bonds_to_the_slab_Å": {"O1–Mo(s)": [2.12, 2.32], "C2–Mo(s)": [2.31], "C4–Mo(s)": [2.17, 2.23, 2.3], "C5–Mo(s)": [2.24, 2.38, 2.46, 2.49], "C6–Mo(s)": [2.18], "C8–Mo(s)": [2.53, 2.62], "C10–Mo(s)": [2.03, 2.22]}, "own_bonds_Å": {"O1–C2": 1.38, "C2–C4": 1.47, "C4–C5": 1.45, "C5–C6": 1.47, "C6–C8": 1.47, "C8–C10": 1.42}, "bader_charge_e": -2.55, "bader_charges_e": {"O1": -1.07, "C2": 0.49, "C4": -0.61, "C5": -0.52, "C6": -0.23, "C8": -0.17, "C10": -0.61}, "work_function_eV": {"clean": 4.27, "with_it": 4.1}, "d_band_centre_of_the_bonded_atoms_when_clean_eV": -0.17, "largest_move_of_a_slab_atom_Å": 0.23, "wavenumbers_cm-1": "216i 198 209 240 281 316 327 397 431 465 476 544 583 596 623 729 795 914 958 984 1067 1096 1157 1184 1215 1257 1314 2957 3018 3044", "structure_Å": "O1 0.00 0.00 1.40; C2 -0.86 1.05 1.67; H3 -1.05 1.22 2.74; C4 -1.94 1.11 0.69; C5 -2.92 2.17 0.83; C6 -2.58 3.21 1.81; H7 -3.29 3.60 2.54; C8 -1.18 3.64 1.83; H9 -0.93 4.51 2.46; C10 -0.13 2.81 1.35; Mo(s) -1.05 -0.47 -0.62; Mo(s) 0.81 1.49 0.13; Mo(s) -1.88 2.03 -1.42; Mo(s) -3.74 0.07 0.05; Mo(s) -4.53 2.53 -0.68; Mo(s) -2.75 4.49 0.05; Mo(s) -0.15 3.96 -0.55"}}, "run_times": ["a search for a fragment's poses with the learned potential PET-MAD (94 atoms): 600 s on 16 vCPUs (AMD EPYC).", "a search for a step's saddles with the learned potential PET-MAD (94 atoms): 661 s on 16 vCPUs (AMD EPYC).", "rev-vdW-DF2 search for a saddle and its ends in our DFT code, with the learned potential PET-MAD choosing the steps (94 atoms): 417 s on 16 vCPUs (AMD EPYC).", "rev-vdW-DF2 relaxation of a slab in our DFT code (84 atoms): 71 s on 16 vCPUs (Intel Xeon).", "rev-vdW-DF2 single point on a slab in our DFT code, with a search for lower electronic states, 3 runs (84 to 94 atoms): 55 to 1,569 s each on 16 vCPUs (AMD EPYC, Intel Xeon).", "r²SCAN+rVV10 single point on a slab in our DFT code, with a search for lower electronic states, 2 runs (84 to 94 atoms): 183 to 820 s each on 16 vCPUs (AMD EPYC, Intel Xeon).", "optB88-vdW single point on a slab in our DFT code, with a search for lower electronic states, 2 runs (84 to 94 atoms): 81 to 220 s each on 16 vCPUs (Intel Xeon).", "RPBE single point on a slab in our DFT code, with a search for lower electronic states, 2 runs (84 to 94 atoms): 168 to 240 s each on 16 vCPUs (Intel Xeon).", "searches for saddles and their ends with a learned potential, and not DFT (94 atoms): 23 s on one shared H100.", "rev-vdW-DF2 force constants of an adsorbate by finite differences in our DFT code, 2 runs (94 atoms): 657 to 798 s each on 16 vCPUs (AMD EPYC)."]}